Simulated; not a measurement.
{"formula": "Ra3Ti2O7", "space_group": "I4/mmm", "property": "refractive index and optical absorption", "method": {"name": "r²SCAN by independent particles, moved to HSE06's gap, without excitons, local fields, phonons or spin–orbit coupling", "program": "dft", "known_error": "In our tests on 54 crystals with direct gaps over 1.2 eV, it missed the refractive index measured below the gap by 3% on average, while Abbe numbers were about a quarter too high, and absorption near the edge was often only half the measured."}, "notes": ["The onsets share the error of HSE06's gap. In our tests on 25 oxides of early transition metals to which it gave 2 to 4 eV, HSE06 missed the measured gap, mostly an edge of absorption, by 0.4 eV on average, and was usually too wide.", "Coordinates of k are in the reciprocal axes of the conventional cell.", "The remaining notes are on the crystal's structure and ground state.", "Nearly all the compounds of Ra from which the hull is built are copies of like elements' compounds, so a missing competing phase is likelier than usual.", "The gap in r²SCAN is typically 20 to 30% too narrow, by our tests.", "With spin–orbit coupling a gap in r²SCAN is usually too narrow, so it needn't be nearer the real one than the gap without."], "caution": "Some of these results are doubtful; see the notes after them.", "values": {"refractive_index_at_long_wavelengths": 2.2, "electronic_permittivity": 4.83, "refractive_index_at_589_nm": 2.28, "refractive_index_at_589_nm_by_polarisation": {"across c": 2.26, "along c": 2.31}, "birefringence_at_long_wavelengths": 0.046, "birefringence_at_589_nm": 0.048, "abbe_number": 19, "onset_of_direct_absorption_at_1_per_μm_eV": 3.31, "onset_above_band_gap_eV": 0.06, "onset_of_direct_absorption_at_10_per_μm_eV": 3.99, "direct_absorption_at_589_nm_per_μm": 0, "efficiency_of_an_ideal_solar_cell_0.5_μm_thick_by_direct_absorption_percent": 1.7}, "structure": {"cell": {"a": 4.063, "c": 21.956}, "sites": [["Ra", "2a", 0, 0, 0], ["Ra", "4e", 0, 0, 0.1825], ["Ti", "4e", 0, 0, 0.4063], ["O", "2b", 0, 0, 0.5], ["O", "4e", 0, 0, 0.3189], ["O", "8g", 0, 0.5, 0.0938]], "relaxed_in": "r²SCAN", "starting_structure": "a guess, made by putting other elements into another crystal's structure, with its cell estimated from like compounds, by learned potentials and a fit to DFT's volumes"}, "ground_state": {"method": "r²SCAN", "program": "dft", "energy_above_hull_meV_per_atom": 38, "magnetic_order": "none"}, "notes_on_the_results": {"notes": ["Every transition is moved up by 1.04 eV, which makes the least direct gap 3.25 eV, as in HSE06. That is also its band gap.", "The transition across r²SCAN's least direct gap, at the zone-boundary point k = (0, 0, 1), is weak: its Kane energy 2|p|²/m is 0.38 eV, as a mean over polarisations (0.56 across c and 0.00 along c). That is summed over the 2 transitions within about 0.03 eV of the lowest. The first transition at that point whose mean Kane energy is 1 eV or more lies 0.55 eV higher.", "Some polarisation reaches 1 per μm at 3.28 eV, and at 3.91 eV all of them do, a spread of 0.63 eV. By axis, it is first reached at 3.28 eV across c and 3.91 eV along c. In between, the strongest absorption falls back to 1.5 per μm, at 3.56 eV.", "Up to 10 eV, the mean ε₂, smoothed by 0.1 eV, has peaks of 7.2 at 5.5 eV and 5.4 at 8.3 eV.", "Spin–orbit coupling, which is left out, narrows the least direct gap by 0.20 eV, and may move the onsets by as much.", "The remaining notes are on the crystal's structure and ground state.", "Another structure of this formula, one built by analogy with a form of Ba₃Ti₂O₇, in space group Fmm2, lies 11 meV per atom below the crystal."]}, "run_times": {"this_property": ["HSE06 single point with band energies (12 atoms, 64 k-points, bands at 4 k-points): 11 s on 16 vCPUs (AMD EPYC).", "r²SCAN single point with independent-particle optics, 2 runs (12 atoms, 100 k-points): 30 s (1 k-point for the optics, 43 empty bands) and 7.1 min (64 empty bands, k·p interpolation between the k-points) on 4 vCPUs (Intel Xeon).", "Together these used 33 vCPU-minutes."]}}